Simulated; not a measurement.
{"material": "amorphous Al₀.₈P₀.₂O₁.₇ on Si", "family": "amorphous insulators on silicon, germanium and other cubic channels", "design": {"channel": "Si", "host": "Al", "guest": "P", "share": 0.2, "nitrogen": 0}, "what": "one cell of amorphous Al₀.₈P₀.₂O₁.₇", "formula": "Al35O75P9", "method": "Quenched from the melt with the learned potential PET-MAD, which also gave the vibrations, and relaxed with its cell in r²SCAN (our DFT code). The gap with vibrations is from one snapshot, so its difference from the gap at rest is noisy. A gap is at Γ. It passes over one filled level for every 20 anions, and up to as many empty ones that are spread over fewer than ten atoms. Our DFT code is version 0.2.0, and VASP is version 6.6.1, in our patched build r10. PET-MAD gives forces in two ways, as the gradient of its energy and by a quicker direct prediction, which needn't agree with it. This cell was quenched with the gradient, and the glasses in the method's own check against measurements with the direct forces. The optical permittivity is from r²SCAN in VASP.", "check_against_measurements": {"summary": "This method failed its check, against internal photoemission from one group on 12 channels and photoemission from seven groups on silicon. Between channels, a change in the insulator's conduction edge over the channel's valence edge was 0.68 eV off (root mean square), where 0.5 was allowed and predicting no change gives 0.70. A change of insulator was 0.69 eV off for electrons, against 0.64, and 0.87 for holes, against 0.92. Without silica, both were about twice as far off as predicting no change. Against internal photoemission, the conduction edges of insulators other than silica lay 0.5 eV too low on silicon, on average, and 0.5 eV too high on germanium. Barriers for holes were 0.7 eV too high on average, and Al₂O₃'s and HfO₂'s on silicon 0.9 to 2.3 eV too high. Nine of the alloy channels weren't compared, SiGe among them. The channel's gap, which the barrier for electrons subtracts, is unchecked, as are the density, the permittivity and the bonds.", "properties": {}}, "caveats": ["By our own rule, a cell is partly crystallised if its cations' strongest Bragg peak is over half a perfect crystal's. Glassy ones have 0.15 to 0.4 of it, and some lie between.", "The hybrid's gaps of these glasses can miss those of real films by about 2 eV either way. Silica's is 9.9 eV against a measured 8.9 (Afanas'ev and Stesmans, 2000)."], "quench_ps": 13.8, "partly_crystallised": false, "density_g_cm3": 2.573, "optical_permittivity_zz": 2.392, "gap_ev": {"r2scan": 4.869, "hse06": 5.955, "dielectric_dependent_pbe0": 8.412, "dielectric_dependent_pbe0_with_vibrations": 8.121}, "cations": {"Al": {"anions_around": 4.4, "median_bond_angstrom": 1.795}, "P": {"anions_around": 4.0, "median_bond_angstrom": 1.528}}, "largest_force_left_ev_angstrom": 0.033, "structure_from_learned_potential": {"lattice_angstrom": [[11.611, 0.0, 0.0], [0.0, 11.611, 0.0], [0.0, 0.0, 11.611]], "sites_fractional": [["O", 0.332, 0.758, 0.1465], ["O", 0.4937, 0.1797, 0.3783], ["O", 0.6068, 0.5189, 0.0209], ["O", 0.7976, 0.3798, 0.7057], ["Al", 0.6398, 0.1121, 0.0638], ["O", 0.2491, 0.3678, 0.9234], ["Al", 0.8403, 0.4246, 0.5677], ["O", 0.4967, 0.7706, 0.7473], ["Al", 0.3305, 0.2806, 0.042], ["O", 0.5033, 0.7066, 0.3158], ["O", 0.69, 0.3455, 0.8867], ["O", 0.727, 0.8667, 0.9318], ["Al", 0.9947, 0.8815, 0.4709], ["O", 0.9934, 0.1299, 0.6765], ["Al", 0.236, 0.2437, 0.2526], ["O", 0.0687, 0.9523, 0.7755], ["Al", 0.3475, 0.0779, 0.6427], ["Al", 0.0968, 0.1062, 0.7803], ["Al", 0.4772, 0.9633, 0.2045], ["Al", 0.6349, 0.6947, 0.4137], ["P", 0.1252, 0.6195, 0.9009], ["O", 0.3769, 0.9151, 0.8567], ["P", 0.3884, 0.8467, 0.7434], ["Al", 0.1301, 0.402, 0.0224], ["O", 0.3649, 0.9872, 0.1001], ["Al", 0.0546, 0.1799, 0.054], ["P", 0.9144, 0.4039, 0.1503], ["O", 0.8895, 0.3363, 0.2595], ["Al", 0.5317, 0.236, 0.2346], ["O", 0.7735, 0.0449, 0.0409], ["O", 0.9498, 0.9296, 0.3238], ["Al", 0.9547, 0.1576, 0.5343], ["O", 0.7269, 0.393, 0.4728], ["O", 0.9954, 0.0902, 0.1507], ["O", 0.601, 0.3613, 0.2956], ["O", 0.0007, 0.1689, 0.3905], ["Al", 0.0314, 0.5965, 0.4998], ["Al", 0.0656, 0.8708, 0.9053], ["O", 0.5686, 0.0826, 0.1944], ["O", 0.6778, 0.2002, 0.737], ["O", 0.0509, 0.7217, 0.8647], ["O", 0.1381, 0.9399, 0.4693], ["Al", 0.1116, 0.4933, 0.2643], ["Al", 0.5827, 0.0969, 0.7913], ["O", 0.3293, 0.097, 0.491], ["O", 0.9271, 0.8149, 0.6045], ["O", 0.1219, 0.3403, 0.2884], ["O", 0.3035, 0.286, 0.3881], ["O", 0.3838, 0.2457, 0.1828], ["O", 0.1879, 0.2504, 0.096], ["O", 0.552, 0.8496, 0.1426], ["Al", 0.1723, 0.7539, 0.3585], ["P", 0.4772, 0.5082, 0.0121], ["O", 0.7468, 0.7699, 0.7435], ["O", 0.7493, 0.7837, 0.3738], ["O", 0.5204, 0.4515, 0.4758], ["O", 0.8026, 0.851, 0.1327], ["O", 0.058, 0.5133, 0.9405], ["O", 0.0351, 0.7336, 0.4228], ["O", 0.8969, 0.5723, 0.5789], ["P", 0.8156, 0.9217, 0.023], ["Al", 0.4033, 0.0281, 0.9583], ["O", 0.1926, 0.0984, 0.2883], ["O", 0.6312, 0.2585, 0.0996], ["P", 0.3914, 0.2149, 0.4503], ["O", 0.4296, 0.5808, 0.1156], ["Al", 0.0356, 0.0611, 0.2884], ["O", 0.424, 0.5549, 0.9014], ["O", 0.2934, 0.7449, 0.4592], ["O", 0.5546, 0.073, 0.9429], ["O", 0.2867, 0.7695, 0.7123], ["O", 0.3989, 0.9333, 0.3379], ["O", 0.1671, 0.9049, 0.0045], ["O", 0.2034, 0.5775, 0.8011], ["O", 0.0235, 0.487, 0.3964], ["O", 0.9137, 0.0085, 0.5302], ["Al", 0.6797, 0.3837, 0.0301], ["Al", 0.8191, 0.7044, 0.618], ["Al", 0.4602, 0.4175, 0.6156], ["Al", 0.2489, 0.884, 0.1234], ["O", 0.3606, 0.3764, 0.7364], ["O", 0.2108, 0.4736, 0.1314], ["Al", 0.2815, 0.6625, 0.5979], ["Al", 0.5396, 0.6841, 0.6288], ["O", 0.2043, 0.6602, 0.9985], ["Al", 0.4247, 0.7986, 0.4077], ["O", 0.419, 0.5805, 0.6266], ["Al", 0.947, 0.9657, 0.6748], ["O", 0.0726, 0.1628, 0.911], ["O", 0.4226, 0.2702, 0.5644], ["O", 0.5848, 0.3966, 0.7042], ["Al", 0.2625, 0.6191, 0.1329], ["P", 0.7333, 0.8885, 0.7956], ["O", 0.9352, 0.3143, 0.5228], ["Al", 0.9953, 0.3282, 0.3763], ["O", 0.8065, 0.4342, 0.0856], ["O", 0.1865, 0.6295, 0.2701], ["P", 0.6866, 0.3321, 0.7565], ["O", 0.6635, 0.5569, 0.3524], ["O", 0.235, 0.1454, 0.7231], ["O", 0.8339, 0.9679, 0.7748], ["O", 0.3495, 0.1699, 0.9381], ["Al", 0.4781, 0.7254, 0.17], ["O", 0.9856, 0.5117, 0.1723], ["O", 0.1901, 0.8771, 0.2666], ["O", 0.9918, 0.3292, 0.0632], ["Al", 0.3338, 0.2375, 0.8007], ["O", 0.5296, 0.7774, 0.5101], ["Al", 0.8321, 0.8523, 0.2781], ["Al", 0.3099, 0.4783, 0.8334], ["O", 0.6269, 0.9551, 0.7577], ["O", 0.3935, 0.936, 0.6446], ["O", 0.9338, 0.9098, 0.9748], ["P", 0.6272, 0.4393, 0.3988], ["O", 0.4476, 0.1396, 0.7416], ["O", 0.1591, 0.5893, 0.5717], ["O", 0.68, 0.6501, 0.5726], ["O", 0.4483, 0.3815, 0.0225], ["Al", 0.2486, 0.9874, 0.3759]]}, "structure_after_r2scan": {"lattice_angstrom": [[11.709, -0.121, 0.061], [-0.121, 11.296, -0.008], [0.061, -0.008, 11.823]], "sites_fractional": [["O", 0.3335, 0.7604, 0.1507], ["O", 0.4852, 0.18, 0.3751], ["O", 0.6081, 0.5273, 0.0253], ["O", 0.7956, 0.3823, 0.7024], ["Al", 0.6372, 0.1133, 0.0643], ["O", 0.2547, 0.3679, 0.9232], ["Al", 0.8359, 0.4175, 0.5637], ["O", 0.4932, 0.775, 0.7393], ["Al", 0.3324, 0.2799, 0.0442], ["O", 0.5029, 0.7031, 0.3136], ["O", 0.6889, 0.3641, 0.8832], ["O", 0.733, 0.8652, 0.9329], ["Al", 0.9896, 0.8749, 0.4701], ["O", 0.005, 0.1292, 0.6713], ["Al", 0.2368, 0.2483, 0.2522], ["O", 0.0704, 0.951, 0.7773], ["Al", 0.3588, 0.1011, 0.6397], ["Al", 0.102, 0.109, 0.7785], ["Al", 0.4748, 0.9628, 0.2029], ["Al", 0.6321, 0.6996, 0.4138], ["P", 0.1294, 0.6214, 0.9072], ["O", 0.3741, 0.9139, 0.8533], ["P", 0.3881, 0.8543, 0.7363], ["Al", 0.1335, 0.3967, 0.0225], ["O", 0.3658, 0.9878, 0.1008], ["Al", 0.0591, 0.1706, 0.0521], ["P", 0.9165, 0.3977, 0.1491], ["O", 0.8896, 0.3278, 0.2563], ["Al", 0.5288, 0.2386, 0.2331], ["O", 0.7725, 0.0519, 0.0386], ["O", 0.9496, 0.9258, 0.325], ["Al", 0.9607, 0.1531, 0.5328], ["O", 0.723, 0.3838, 0.4723], ["O", 0.0006, 0.082, 0.1518], ["O", 0.6019, 0.3606, 0.2965], ["O", 0.0056, 0.1619, 0.3904], ["Al", 0.0277, 0.5912, 0.5015], ["Al", 0.0668, 0.8767, 0.9095], ["O", 0.5671, 0.0858, 0.1949], ["O", 0.6802, 0.1999, 0.7488], ["O", 0.053, 0.7228, 0.8741], ["O", 0.1376, 0.9246, 0.4604], ["Al", 0.1084, 0.4936, 0.2648], ["Al", 0.5807, 0.0956, 0.7993], ["O", 0.3193, 0.0924, 0.4867], ["O", 0.9285, 0.8081, 0.6072], ["O", 0.1201, 0.3381, 0.287], ["O", 0.3019, 0.2931, 0.3893], ["O", 0.3827, 0.253, 0.1841], ["O", 0.1896, 0.2474, 0.0955], ["O", 0.5524, 0.8508, 0.1407], ["Al", 0.1659, 0.7587, 0.3615], ["P", 0.48, 0.5112, 0.0109], ["O", 0.7483, 0.7639, 0.7486], ["O", 0.7425, 0.7936, 0.3699], ["O", 0.5184, 0.44, 0.4781], ["O", 0.8044, 0.8564, 0.1318], ["O", 0.0632, 0.509, 0.9423], ["O", 0.0289, 0.7263, 0.4218], ["O", 0.8914, 0.5678, 0.5759], ["P", 0.8175, 0.9267, 0.0224], ["Al", 0.4008, 0.0233, 0.9591], ["O", 0.1962, 0.0997, 0.2886], ["O", 0.6284, 0.264, 0.0957], ["P", 0.3832, 0.2122, 0.446], ["O", 0.4272, 0.579, 0.1136], ["Al", 0.0417, 0.0546, 0.2865], ["O", 0.4308, 0.5611, 0.9022], ["O", 0.2904, 0.7399, 0.4547], ["O", 0.5518, 0.0698, 0.9475], ["O", 0.2866, 0.777, 0.6988], ["O", 0.3964, 0.9317, 0.3342], ["O", 0.1685, 0.9123, 0.0064], ["O", 0.2098, 0.585, 0.8088], ["O", 0.0208, 0.4832, 0.3955], ["O", 0.9166, 0.0025, 0.5328], ["Al", 0.6822, 0.3905, 0.0272], ["Al", 0.8159, 0.6996, 0.6218], ["Al", 0.4591, 0.4143, 0.618], ["Al", 0.2469, 0.8851, 0.1237], ["O", 0.3623, 0.3793, 0.738], ["O", 0.2098, 0.4715, 0.1318], ["Al", 0.2778, 0.6615, 0.5928], ["Al", 0.5357, 0.6876, 0.6239], ["O", 0.2052, 0.6638, 0.0047], ["Al", 0.4214, 0.7942, 0.4027], ["O", 0.4151, 0.5795, 0.6217], ["Al", 0.9528, 0.961, 0.6755], ["O", 0.0758, 0.1633, 0.9096], ["O", 0.4137, 0.2556, 0.5669], ["O", 0.5844, 0.3947, 0.7013], ["Al", 0.2614, 0.6198, 0.1363], ["P", 0.7379, 0.8867, 0.7988], ["O", 0.9301, 0.3077, 0.5182], ["Al", 0.9926, 0.3225, 0.373], ["O", 0.8114, 0.4296, 0.0842], ["O", 0.1842, 0.6316, 0.2708], ["P", 0.6856, 0.3363, 0.7576], ["O", 0.6639, 0.5572, 0.3617], ["O", 0.2405, 0.1511, 0.7255], ["O", 0.839, 0.9674, 0.7732], ["O", 0.3474, 0.1664, 0.943], ["Al", 0.478, 0.7236, 0.1706], ["O", 0.9867, 0.5097, 0.1731], ["O", 0.1854, 0.8786, 0.262], ["O", 0.9943, 0.3225, 0.0647], ["Al", 0.3335, 0.241, 0.8118], ["O", 0.5242, 0.7786, 0.5047], ["Al", 0.8288, 0.8577, 0.275], ["Al", 0.3157, 0.4844, 0.8345], ["O", 0.6321, 0.9538, 0.7656], ["O", 0.401, 0.9526, 0.6465], ["O", 0.9352, 0.9186, 0.9746], ["P", 0.6259, 0.4347, 0.4023], ["O", 0.4516, 0.1498, 0.7525], ["O", 0.1524, 0.5869, 0.5756], ["O", 0.6764, 0.6566, 0.5718], ["O", 0.4513, 0.3801, 0.0154], ["Al", 0.2494, 0.9866, 0.3747]]}, "run_times": ["r²SCAN and HSE06 on the channel's crystal in our DFT code (8 atoms): 26 s on 16 vCPUs (Intel Xeon).", "melt and quench of the insulator on the channel with PET-MAD, 10 runs (239 atoms): 562 to 1,714 s each on 16 vCPUs (AMD EPYC, Intel Xeon).", "r²SCAN relaxation of the stack in our DFT code, 10 runs (239 atoms): 91 to 303 s each on 16 vCPUs (AMD EPYC, Intel Xeon).", "melt, quench and vibrations of the glass with PET-MAD, on its energy's gradient, 6 runs (119 atoms): 1,978 to 2,913 s each on 4 vCPUs (Intel Xeon).", "r²SCAN relaxation of the glass in our DFT code, 6 runs (119 atoms): 115 to 256 s each on 16 vCPUs (AMD EPYC).", "levels of the glass in our DFT code, once with HSE06 and twice with dielectric-dependent PBE0, 6 runs (119 atoms): 164 to 231 s each on 16 vCPUs (AMD EPYC)."]}